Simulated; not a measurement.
{"formula": "Ba2Cu2SbO6", "space_group": "C2/m", "property": "magnetic ground state among collinear orders", "method": {"name": "r²SCAN+U (U = 3 eV on Cu)", "program": "dft", "known_error": "It can choose the wrong order, or give one to a crystal that really has none, and on three antiferromagnets of divalent Cu in our tests, r²SCAN with a U made the strongest coupling 1.3 to 1.9 times the measured one. Its competing phases and elements may have used any of our builds. Put on one zero, their energies agreed within 0.13 meV per atom in nine of ten, but about one magnetic run in fifty ended in another state."}, "notes": ["The moments are spins alone, and a site's is that within a sphere whose radius is about 0.4 of its atom's shortest bond.", "A label such as O2 counts that element's sites, in the structure's order.", "The values with spin–orbit coupling rest on a further run, with no atom moved and the spins started along c. All the others leave it out.", "With a U, an order of the d orbitals can distort a crystal far more than it really does."], "caution": "Some of these results are doubtful; see the notes after them.", "values": {"magnetic_order": "ferromagnetic", "kind_of_order_is_decided_in_this_method": false, "net_moment_μB_per_formula_unit": 1.0, "magnetisation_T": 0.072, "site_moments_μB": {"Cu": 0.31, "O2": 0.07, "O1": 0.05}, "spin_polarisation_at_fermi_level_percent": -100, "whole_band_gap_of_the_insulating_spin_eV": 1.95, "with_spin_orbit": {"sizes_of_spin_moments_μB": {"Cu": 0.31}, "net_spin_moment_μB_per_formula_unit": 1.0}, "without_it_on_the_same_k_points": {"sizes_of_spin_moments_μB": {"Cu": 0.31}, "net_spin_moment_μB_per_formula_unit": 1.0}, "list_of_orders": [{"order": "spins opposed in all of the Cu–Cu pairs at 2.64 Å, all at 4.11 Å and all at 4.52 Å", "energy_meV_per_magnetic_atom": -1.3}, {"order": "spins opposed in all of the Cu–Cu pairs at 2.64 Å, all at 4.11 Å and none at 4.52 Å", "energy_meV_per_magnetic_atom": -0.7}, {"order": "spins opposed in none of the Cu–Cu pairs at 2.64 Å, all at 4.11 Å and none at 4.52 Å", "energy_meV_per_magnetic_atom": -0.6}, {"order": "parallel spins", "energy_meV_per_magnetic_atom": 0}]}, "structure": {"cell": {"a": 10.343, "b": 5.808, "c": 6.253, "beta": 120.5}, "sites": [["Ba", "4i", 0.222, 0, 0.6885], ["Cu", "4i", 0.4305, 0, 0.2552], ["Sb", "2a", 0, 0, 0], ["O", "4i", 0.2199, 0, 0.1296], ["O", "8j", 0.0393, 0.2325, 0.2637]], "relaxed_in": "r²SCAN+U (U = 3 eV on Cu)", "starting_structure": "a calculated one from the Alexandria database"}, "ground_state": {"method": "r²SCAN+U", "program": "dft", "energy_above_hull_meV_per_atom": 69}, "notes_on_the_results": {"notes": ["By their coarse meshes of k-points, the list's energies can be several meV off.", "The polarisation is averaged over about 0.1 eV, and is negative since it favours the minority spin.", "The crystal's relaxation moved far from the starting structure.", "The crystal's relaxation began in space group R-3m with 11 atoms in the primitive cell, and didn't keep that symmetry.", "The magnetic order is undecided, since the lowest states are too close to rank with confidence. One of them has opposed spins and no net moment, and the values are for another.", "This is the lowest state found from 14 collinear starts. The list's distances and energies, per Cu, are from rougher runs with fewer k-points, on the structure relaxed from parallel spins. With the full k-points, and relaxed only where that promised a gain, the best other state lies 1.0 meV per Cu higher. The list leaves out further states, from +0.5 up.", "The electrons with a U may settle in several states, and this is the lowest that a search found in this cell. The orbitals with a U have less symmetry than the starting structure, and the atoms were free to follow. A run that starts from free atoms' orbitals, with high parallel spins, ends instead in another metallic state. That lies 9 meV per atom above the lowest state that a search of the orbitals finds, with both on a starting guess that a learned potential had relaxed and DFT hadn't.", "The ground state's Fermi level lies about 0.3 eV above a gap of about 0.4 eV, with 1 electron between them for every 11 atoms, and about 0.4 eV below a gap of about 0.8 eV, with 1 hole between them for every 11 atoms. It is a half-metal, with its gap in the majority spin.", "The crystal comes out as a metal with its U, which suits insulators: a U favours moments, and an order of charges or orbitals that would open a gap can be missed."]}}